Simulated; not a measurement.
{"formula": "SrBiO2I", "space_group": "Cmcm", "property": "large polarons", "method": {"name": "r²SCAN, by Fröhlich's model and Feynman's solution of it, from the band masses, the Born charges and the vibrations at Γ", "program": "dft", "known_error": "In our tests on six simple semiconductors and halides, the electrons' coupling lay within 20% of the value that follows from measurements in five (listed by Devreese, arXiv:cond-mat/0004497) and was half of it in CuCl (whose measured phonon we took from memory), and holes, edges of d or f bands and compounds of Pb, Bi or Po weren't tested."}, "notes": ["Spin–orbit coupling is left out. Where an edge is made of the levels of Bi or I, other than s levels, it can change that carrier's mass severalfold, and the other values change with the mass.", "Masses are in electron masses, at the polar phonons' energy from each band edge, and α is the Fröhlich coupling. The model leaves out short-range forces, which can trap a carrier whatever its α.", "Here k is in the reciprocal vectors of the cell that is given.", "The remaining notes are on the crystal's structure and ground state.", "With spin–orbit coupling a gap in r²SCAN is usually too narrow, so it needn't be nearer the real one than the gap without."], "structure": {"cell": {"a": 5.906, "b": 13.7, "c": 5.765}, "sites": [["Sr", "4c", 0, 0.093, 0.25], ["Bi", "4c", 0, 0.427, 0.25], ["O", "8e", 0.27, 0, 0], ["I", "4c", 0, 0.7558, 0.25]], "relaxed_in": "r²SCAN", "starting_structure": "a measured one from the Crystallography Open Database"}, "values": {"electron_frohlich_coupling": 2.66, "electron_polaron_binding_meV": 90, "electron_polaron_mass_m_e": 1.1, "hole_frohlich_coupling": 4.55, "hole_polaron_binding_meV": 164, "hole_polaron_mass_m_e": 7.6, "mean_longitudinal_polar_phonon_meV": 34}, "ground_state": {"method": "r²SCAN", "program": "dft", "energy_above_hull_meV_per_atom": 0, "magnetic_order": "none"}, "notes_on_the_results": {"notes": ["ε∞ is 4.46 and ε₀ is 12.8, and 1/ε∞ − 1/ε₀, as a mean over directions, is 0.145. The longitudinal polar modes that screen most lie between 9 and 58 meV. One mean stands for them only roughly.", "Electrons, at the zone-boundary point k = (0, 1, 0): the conductivity mass is 0.56, and α uses ⟨√m⟩² = 0.71. Summed over the polar modes, α is 2.66, and with a mean phonon of 33 meV the length √(ħ/2mω) is 12.8 Å. The polaron is bound by 89.7 meV, and its mass is 1.1. With the band's anisotropy, the coupling adds to the polaron's mass, to first order, as α = 3.36 would in a round band. By direction and band, the masses run from about 0.34 to 4.1 or more, so one mass stands for them only roughly.", "Holes, at a point near k = (0.57, 0.06, 0): the conductivity mass is 2.1, and α uses ⟨√m⟩² = 2.1. Summed over the polar modes, α is 4.55, and with a mean phonon of 34 meV the length √(ħ/2mω) is 7.3 Å. The polaron is bound by 164 meV, and its mass is 7.6. With the band's anisotropy, the coupling adds to the polaron's mass, to first order, as α = 5.23 would in a round band. By direction and band, the masses run from about 1.0 to 4.0 or more, so one mass stands for them only roughly.", "Each band within 0.12 eV of an edge is calculated out to 0.4 Å⁻¹ from it, and interpolated smoothly between the calculated directions. The conductivity mass is from the carriers' mean squared speed in those bands, by Boltzmann's weights. Their kT is set to two fifths of the phonons' energy, so that a parabolic band's current would be carried at that energy.", "For the coupling and the range of masses, a band is taken as a parabola in each direction, which understates α and the polaron's mass where it flattens further out. Where it doesn't reach the phonons' energy, the parabola is fitted where it comes nearest to that, and is rough. In the coupling, a split-off band counts by its Boltzmann factor at 300 K, or is left out if it's over 0.04 eV away and flat in some direction. A polaron's mass is the conductivity mass times the factor that Feynman's whole solution gives for the ellipsoid that best fits its band.", "The remaining notes are on the crystal's structure and ground state.", "Without spin–orbit coupling, a wide gap in r²SCAN of an oxide of Bi is typically within about 10% of the measured edge of absorption."]}, "run_times": {"this_property": ["r²SCAN DFPT Γ-point phonons, permittivity and Born charges with their ground state (10 atoms, 36 k-points, further k-points of its own for the field's response): 19 s on 16 vCPUs (AMD EPYC).", "r²SCAN single point with band energies, 2 runs (10 atoms, 36 k-points): 4 s (bands at 1 k-point) and 13 s (bands at 56 k-points) on 4 vCPUs (AMD EPYC).", "r²SCAN single point with band energies (10 atoms, 36 k-points, bands at 197 k-points): 9 s on 16 vCPUs (AMD EPYC).", "Together these used 8.6 vCPU-minutes."]}}